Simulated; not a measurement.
{"formula": "Ta2CrSi6", "space_group": "C222", "property": "magnetic moments under pressure", "method": {"name": "r²SCAN, from cells of slightly less and more volume with the shape and atoms relaxed, at 0 K", "program": "dft", "known_error": "In our tests of r²SCAN on three strongly magnetic metals, the net moment's fall with pressure was within 12% of the measured one in two of them, but three times too small in YFe₂, and in 29 crystals whose d ln m/d ln V was 1 or more, another meta-GGA found no magnetic order in half, and typically differed by a factor of two in the rest."}, "notes": ["The values leave out spin–orbit coupling.", "The remaining notes are on the crystal's structure and ground state.", "r²SCAN puts the magnetic metals Cr, Fe and Co too low in energy beside many of their compounds, so one that has been made can seem unstable, most of all where that element is among its competing phases.", "r²SCAN can give a metal moments that are too large, or that the real one lacks, and can choose the wrong order."], "values": {"log_moment_slope_with_log_volume": 4.39, "hydrostatic_bulk_modulus_GPa": 177}, "structure": {"cell": {"a": 4.634, "b": 8.21, "c": 6.481}, "sites": [["Ta", "4k", 0.25, 0.25, 0.6671], ["Cr", "2a", 0, 0, 0], ["Si", "4g", 0, 0.3441, 0], ["Si", "8l", 0.2455, 0.4222, 0.3274]], "relaxed_in": "r²SCAN", "starting_structure": "a calculated one from the Alexandria database"}, "ground_state": {"method": "r²SCAN", "program": "dft", "energy_above_hull_meV_per_atom": 66, "magnetic_order": "antiferromagnetic"}, "notes_on_the_results": {"notes": ["With 2% less and more volume (steps of 0.02 in ln V), and the shape and atoms relaxed, in the same magnetic order, the pressure changes by +3.70 and −3.37 GPa, which is a bulk modulus of 177 GPa. Each 1% of volume changes a by 0.35%, b by 0.39% and c by 0.26%.", "The integral of the spin density's size, which is 0.24 μB per atom, changes by −8.81% when squeezed and by +8.73% when stretched, so d ln m/d ln V is 4.39."]}, "run_times": {"this_property": ["r²SCAN relaxation in a fixed cell, 6 runs (18 atoms, 384 k-points, spin-polarised): from 46 s to 3.0 min (both of those: 3 steps) on 16 vCPUs, summing to 9.5 min."]}}